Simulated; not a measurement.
{"material": "amorphous Hf₆₅Si₂₂Y₁₃ oxide", "nominal_atomic_percent": {"Hf": 22.15, "O": 65.93, "Si": 7.5, "Y": 4.43}, "how_its_cells_were_made": "The learned potential PET-MAD-S 1.6 cooled 6 melts of about 99 atoms (starting temperature 3900 to 4500 K) at 85 to 99 K/ps, with its pressure corrected to DFT's, to 45% of their starting temperature, and then to 300 K in a few ps. VASP, in r²SCAN+rVV10 without spin, then relaxed each glass's atoms and volume at 0 K. Springs kept the hot anions from pairing. So fast a quench leaves more disorder than a real glass has, and the composition may really crystallise or unmix.", "cell": "Number 5 of 6. One cell's values scatter about the glass's.", "atoms_in_the_cell": {"Hf": 22, "O": 64, "Si": 7, "Y": 4}, "structure": {"method": "A learned potential's quench, last relaxed in r²SCAN+rVV10 by our DFT code.", "cubic_cell_side_angstrom": 10.688, "positions_angstrom": {"Hf": [[3.28, 9.04, 9.44], [3.65, 6.56, 6.89], [8.17, 0.19, 7.45], [8.1, 3.96, 1.51], [6.0, 1.88, 3.99], [3.19, 6.28, 0.64], [5.02, 3.83, 0.95], [3.25, 3.14, 5.9], [9.12, 3.09, 7.12], [8.29, 9.64, 4.59], [0.37, 0.68, 5.38], [9.07, 6.1, 6.89], [6.33, 6.31, 9.93], [10.08, 0.71, 1.92], [6.54, 7.14, 2.43], [1.04, 1.07, 8.78], [2.52, 8.21, 3.68], [10.12, 5.88, 9.71], [9.8, 6.69, 3.24], [4.87, 1.22, 8.71], [2.92, 3.86, 9.23], [3.36, 10.58, 5.95]], "O": [[10.55, 2.39, 4.46], [7.54, 7.21, 6.38], [8.22, 6.18, 9.09], [4.77, 1.41, 5.66], [6.82, 4.38, 10.66], [4.98, 7.96, 6.51], [10.39, 1.6, 10.52], [6.86, 3.65, 4.52], [10.58, 9.69, 0.95], [5.55, 5.88, 8.04], [9.29, 2.53, 2.09], [10.05, 4.53, 8.18], [1.87, 7.94, 0.21], [5.0, 4.74, 6.02], [6.64, 0.34, 8.76], [0.02, 1.83, 7.14], [10.05, 7.09, 5.19], [4.44, 7.63, 10.28], [4.38, 3.54, 4.01], [2.93, 2.08, 7.89], [2.27, 1.47, 5.31], [3.1, 6.77, 2.52], [0.07, 4.84, 3.2], [2.45, 7.16, 5.42], [1.62, 9.7, 4.87], [1.2, 1.49, 2.06], [8.46, 2.08, 8.8], [9.64, 9.91, 6.2], [1.99, 10.47, 9.97], [4.67, 0.88, 2.66], [7.19, 7.58, 0.57], [1.58, 5.24, 10.15], [5.32, 5.89, 1.33], [6.57, 8.32, 8.68], [4.06, 10.23, 7.83], [7.55, 4.47, 7.07], [5.72, 9.05, 2.19], [4.57, 10.48, 10.33], [8.17, 0.43, 0.47], [9.62, 10.56, 8.89], [5.69, 6.11, 3.96], [4.22, 9.46, 4.37], [4.33, 5.04, 9.98], [3.04, 4.14, 1.35], [9.65, 4.43, 0.32], [1.73, 4.11, 5.12], [1.81, 2.46, 10.13], [9.88, 10.57, 3.75], [8.12, 5.67, 2.55], [7.11, 0.27, 3.8], [10.38, 7.14, 8.0], [6.37, 2.9, 2.11], [4.38, 2.38, 10.35], [5.4, 3.11, 7.96], [8.09, 1.59, 6.14], [2.57, 7.74, 8.03], [1.52, 10.42, 7.21], [8.21, 8.09, 3.35], [6.98, 9.63, 6.33], [0.68, 7.99, 2.76], [10.17, 7.01, 0.88], [9.75, 4.5, 5.63], [3.11, 9.63, 2.14], [2.91, 4.68, 7.4]], "Si": [[5.56, 4.61, 4.46], [9.02, 1.03, 9.92], [5.98, 4.48, 7.38], [6.47, 8.22, 7.06], [4.55, 9.96, 2.83], [0.22, 3.95, 4.59], [0.52, 8.25, 1.09]], "Y": [[6.58, 9.58, 10.6], [2.97, 0.95, 0.94], [0.78, 8.36, 6.62], [0.78, 3.54, 1.19]]}}, "density": {"method": "The volume that VASP's r²SCAN+rVV10 gave after the learned potential's quench.", "known_error": "It was 4% from the measured density (root mean square) in 45 oxide glasses and dense films.", "g_per_cm3": 7.49}, "thermal_conductivity": {"method": "Calculated by the harmonic theory of Allen and Feldman, in r²SCAN+rVV10 without spin, by our plane-wave PAW DFT code. That relaxed the cell's atoms again at its volume, to 0.003 eV/Å, and found its force constants by perturbation theory, at 500 eV and Γ. They were interpolated to 4×4×4 wavevectors, with the long-ranged forces of the Born charges. A mode's diffusivity sums its couplings to the others by the heat flux, and we gave that sum's delta function a Gaussian's standard deviation of 1.2 meV, which is four spacings of the lower half of the modes. The modes have Bose–Einstein statistics, and the structure is frozen at every temperature. Anharmonicity, the long free paths of sound waves, any electrons' heat and a film's interfaces are left out.", "known_error": "It usually reads low, and it failed its check on films. For about 55 bulk oxide glasses at room temperature, it gave a median 0.8 of the measured value, and 0.65 to 1.1 for eight in ten. About a quarter of those were measured as diffusivities, which we multiplied by our own heat capacities. For 19 oxide and nitride films the median was 0.8 too, but that range was 0.5 to 1.6, and it predicted the changes between one laboratory's films no better than assuming none. In–Zn and In–Ga–Zn oxides read 0.45 to 0.75, and no oxide of Hf or Zr could be checked. Other temperatures are nearly unchecked, and the cold values can be much lower still, as Si₃N₄'s was at 100 K.", "at_300_k_w_per_m_k": 0.707, "along_x_y_and_z_at_300_k_w_per_m_k": [0.671, 0.788, 0.663], "by_temperature_w_per_m_k": {"100 K": 0.354, "150 K": 0.486, "200 K": 0.584, "250 K": 0.656, "300 K": 0.707, "400 K": 0.773, "500 K": 0.81, "600 K": 0.833}}, "dielectric_response": {"method": "Perturbation theory in r²SCAN+rVV10 by our DFT code, on a shifted 2×2×2 mesh, with the ions' part from the harmonic modes at Γ. One soft mode can dominate that part in a cell.", "known_error": "These weren't themselves checked against measurements. In 356 oxide cells both constants were a median 2% above those of a method in VASP, whose static constant erred by about 25% against measured oxides. That one was 1.6 to 1.8 times too high for five of nine films with much La or Zr, and only 0.4 to 0.6 of the four highest measured constants, those of Nb₂O₅, SrTa₂O₆, LaLuO₃ and a bismuth borate.", "electronic_dielectric_constant": 3.85, "static_dielectric_constant": 15.2, "mean_born_charges_e": {"Hf": 4.88, "O": -2.29, "Si": 3.41, "Y": 3.87}}, "run_times": ["r²SCAN+rVV10 relaxation, perturbation theory with a field and Allen–Feldman sums in our DFT code (97 atoms): 717 s on 16 vCPUs (AMD EPYC)."]}